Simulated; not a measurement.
{"formula": "Ta2RhC", "space_group": "R-3m", "property": "optical response and colour of a metal", "method": {"name": "r²SCAN", "program": "dft", "known_error": "In our tests on 21 metals, its reflectance near 633 nm missed the measured one by 4 percentage points in the median, but by 19 to 28 in copper, TiN and AuAl₂, and in an earlier test by 38 in VN."}, "notes": ["The spectrum is that of independent particles, without local fields or spin–orbit coupling. The free electrons' damping isn't calculated, but taken as 0.1 eV. The transitions between bands are smeared by 0.1 eV, and their lifetimes, which would smooth peaks and dips, are left out.", "A reflectance is a flat surface's at normal incidence, and the colour is that of its mirror reflection in daylight. They and ε are means over polarisations. The film is free-standing and has that mean ε, and the sunlight is AM1.5G. The sphere is far smaller than the wavelength, and a value for a range is a mean over photon energy. The dip is the lowest clear local minimum from 390 to 750 nm, and its place is only rough.", "The lowest plasmon is taken as the first energy at which ε₁ rises through zero with an ε₂ under 2, or under 5 if that zero is sharp. The strongest peak of energy loss can lie far higher. Over 8 eV ε₁ often grazes zero, so the plasmon can be many eV wide, and another zero could have counted. Its energy hasn't been tested against measurement."], "structure": {"cell": {"a": 3.067, "c": 20.349}, "sites": [["Ta", "6c", 0, 0, 0.2283], ["Rh", "3a", 0, 0, 0], ["C", "3b", 0, 0, 0.5]], "relaxed_in": "r²SCAN", "starting_structure": "a calculated one from the Alexandria database"}, "values": {"unscreened_plasma_energy_of_free_electrons_eV": 4.64, "least_unscreened_plasma_energy_over_polarisations_eV": 2.78, "polarisation_of_plasmon_and_onset": "across c", "lowest_plasmon_eV": 23.02, "interband_onset_eV": null, "reflectance_percent": {"450 nm": 45, "550 nm": 55, "633 nm": 54, "650 nm": 54}, "permittivity_at_633_nm": {"ε1": 2.9, "ε2": 23}, "dip_in_reflectance": {"wavelength_nm": 440, "reflectance_percent": 44}, "interband_ε2": {"0.5 eV": 68, "0.75 eV": 62, "1 eV": 51, "1.25 eV": 26, "1.5 eV": 21, "2 eV": 23, "3 eV": 15, "5 eV": 11}, "colour_CIELAB": {"L*": 79, "a*": -3, "b*": 8, "C*": 9}, "sunlight_absorbed_by_an_opaque_piece_percent": 39, "daylight_through_a_10_nm_film_percent": 21, "width_of_hyperbolic_range_eV": 0.0, "absorption_of_a_small_sphere_in_water_um2_per_um3": {"400 to 700 nm": 13, "700 to 1350 nm": 4.6}, "mean_interband_ε2_from_800_to_2500_nm": 45}, "ground_state": {"method": "r²SCAN", "program": "dft", "energy_above_hull_meV_per_atom": 114, "magnetic_order": "none"}, "notes_on_the_results": {"notes": ["The free electrons' plasma energy is 4.64 eV (5.3 across c and 2.8 along c). The plasmon is given for light polarised across c, where the crystal conducts best. That polarisation's ε₁ first rises through zero at 1.94 eV, but with an ε₂ of 19 that is too damped to count as a plasmon. The lowest zero that is sharp, or has little loss, is the plasmon at 23.02 eV.", "Up to 8 eV, the mean ε₂ of the transitions between bands has a local peak of 20 at 3.4 eV. For light polarised across c, the ε₂ of the transitions between bands is already over 1 at 0.3 eV, the lowest energy that is looked at, so no onset is given. A clear window, in which it stays under 1 just above the plasmon, is looked for only where the plasmon lies under 5 eV.", "At 633 nm, depending on the polarisation, it reflects 53% across c and 58% along c, a contrast of 5 points.", "Between 0.5 and 5 eV, a small sphere of it in water absorbs with its most prominent peak at 2.72 eV, where its cross-section for each volume is 19 μm² per μm³ and ε is −0.14 + 13i for the polarisation that absorbs most. By 5 eV that cross-section has risen further, to 47. The sphere's plasmon needs ε₁ near −3.5 and a small ε₂.", "From 0.39 eV to 1.93 eV, ε₁ is negative for one polarisation and positive for another, and that is the widest of several such stretches. But to count as hyperbolic it has to be larger in size than ε₂ in both, and no such range is 0.05 eV wide. Within that stretch it comes nearest at 0.94 eV, where ε is −38 + 64i across c and 26 + 44i along c."]}, "run_times": {"this_property": ["r²SCAN single point with independent-particle optics (4 atoms, 1,323 k-points, 59 bands, k·p interpolation between the k-points): 70 s on 4 vCPUs (Intel Xeon)."]}}